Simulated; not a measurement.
{"formula": "CdTe", "space_group": "P6_3mc", "property": "point defect", "of": {"defect": "N on Te's site"}, "method": {"name": "HSE06 supercell at one k-point, with the atoms held where r²SCAN+rVV10 left them after a search in PBEsol, and corrected for its size", "program": "VASP 6.6.1, with our DFT code for the band gap and the permittivities, and pydefect 0.10.1 for the correction", "known_error": "Only two deep acceptors' levels were checked, which were 0.06 and 0.13 eV deeper than measured."}, "notes": ["Charges from +1 to −1 were calculated, in a supercell of 48 atoms whose images lie 11.9 Å apart. There, at one mean-value k-point, away from Γ, VASP relaxed eight defect structures with PBEsol, and then, with r²SCAN+rVV10, the best at each charge that the defect held. A relaxation stops, often at its first step in the second functional, once it is predicted to gain under 4 meV more in the first or 8 meV in the second, and that gain is counted. One that runs out of steps may have up to 50 meV left. The size correction (after Kumagai and Oba) uses a static permittivity of 10.0 to 10.4 by axis.", "Only the nearest neighbours are listed, so longer bonds may be left out.", "A shallow level's depth isn't the hybrid's own, since the model takes its mass and permittivity from the study in r²SCAN.", "The remaining notes are on the crystal's structure and ground state.", "The gap in r²SCAN+rVV10 is typically 20 to 30% too narrow, by our tests.", "With spin–orbit coupling a gap in r²SCAN+rVV10 is usually too narrow, so it needn't be nearer the real one than the gap without."], "caution": "Some of these results are doubtful; see the notes after them.", "values": {"host_band_gap_eV": 1.61, "stable_charges": [0, -1], "transition_levels": [{"charges": "0/-1", "above_valence_band_eV": 0.07, "below_conduction_band_eV": 1.54, "kind": "shallow acceptor"}]}, "measured": ["Measured on CdTe (F-43m): defect level above the valence band 56 meV (for N, acceptor, photoluminescence).", "Measured on CdTe (F-43m): defect level above the valence band 56 meV (for N, acceptor, Te site, photoluminescence).", "Measured on CdTe (F-43m): defect level above the valence band 57 meV (for N, acceptor, Te site, hole concentration 2.75e17 cm-3, C-V and photoluminescence).", "Measured on CdTe (F-43m): defect level above the valence band 0.057 eV (for N, acceptor, Te site, hole concentration 2.75e17 cm-3, C-V and photoluminescence).", "Measured on CdTe (F-43m): defect level above the valence band 56 meV, or 0.056 eV (for N, acceptor, photoluminescence)."], "structure": {"cell": {"a": 4.605, "c": 7.55}, "sites": [["Cd", "2b", "1/3", "2/3", 0], ["Te", "2b", "1/3", "2/3", 0.3742]], "relaxed_in": "r²SCAN+rVV10", "starting_structure": "a calculated one from the Materials Project"}, "ground_state": {"method": "r²SCAN+rVV10", "program": "our DFT code", "energy_above_hull_meV_per_atom": 0, "magnetic_order": "none"}, "notes_on_the_results": {"notes": ["VASP then ran HSE06 on three of the defect's structures and on the perfect cell, with the atoms held. Those are the states that were stable in r²SCAN or might become so, and the hybrid hasn't tested any other charge. The valence-band top is the perfect cell's highest level, moved by r²SCAN's step from its k-point to the true top, and the gap of 1.6 eV is HSE06's by our DFT code. These values leave out spin–orbit coupling, which narrows the ground state's gap by 0.26 eV.", "As the Fermi level rises through the gap, the defect's charge goes from 0 to −1. (0/−1) is shallow: no deeper state of its hole was found, and a hydrogen-like model with a calculated band mass of 0.54 free-electron masses binds it by roughly 0.073 eV. No positive state was found to be stable in the gap.", "Counting from the valence-band top, the study from r²SCAN+rVV10's energies, in the same gap, has (0/−1) shallow, about 0.073 eV from the valence-band top by a hydrogen-like model.", "At a charge of −1, it has 4 Cd at 2.19 Å, where Te had 4 Cd at 2.82 Å.", "Another form of this crystal is 3 meV per atom lower, so this one may be unstable to a distortion that this supercell can't hold."]}, "run_times": {"this_property": ["Our DFT code, r²SCAN single point, 2 runs (4 atoms): 6 s (75 k-points) and 7 s (320 k-points) on 4 vCPUs (AMD EPYC).", "Our DFT code, r²SCAN single point with band energies, 3 runs (4 atoms): from 6 s (75 k-points, bands at 3 k-points) to 10 s (75 k-points, bands at 60 k-points) on 4 vCPUs, summing to 22 s.", "Our DFT code, HSE06 single point (4 atoms, 144 k-points): 20 s on 16 vCPUs (AMD EPYC).", "Our DFT code, r²SCAN DFPT Γ-point phonons, permittivity and Born charges with their ground state (4 atoms, 196 k-points, 600-point k-mesh for the density and further k-points of its own for the field's response): 91 s on 4 vCPUs (AMD EPYC).", "pydefect, finite-size charge corrections, 8 runs: 2 to 3 s each on 4 vCPUs, summing to 18 s.", "Its runs, timed or not, include those on the perfect crystal, and the semilocal search for the defect's structures."]}}